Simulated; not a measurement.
{"formula": "CuScO2", "space_group": "R-3m", "property": "point defect", "of": {"defect": "interstitial Cu"}, "method": {"name": "HSE06 supercell at one k-point, with the atoms held where r²SCAN left them after a search in PBEsol, and corrected for its size", "program": "VASP 6.6.1, with our DFT code for the band gap and the permittivities, and pydefect 0.10.1 for the correction", "known_error": "This sort of defect wasn't checked systematically, but donors' levels deeper than 0.1 eV were 0.3 eV from measured ones on average, and anion vacancies' 0.5 eV."}, "notes": ["Charges from +3 to −1 were calculated, in a supercell of 60 atoms whose images lie 9.6 Å apart. There, at one mean-value k-point, away from Γ, VASP relaxed ten defect structures with PBEsol, and then, with r²SCAN, the best at each charge that the defect held. A relaxation stops, often at its first step in the second functional, once it is predicted to gain under 4 meV more in the first or 8 meV in the second, and that gain is counted. One that runs out of steps may have up to 50 meV left. The size correction (after Kumagai and Oba) uses a static permittivity of 8.0 to 14.8 by axis.", "Where Cu has a partly filled d or f shell, its levels are less sure, since its structures and spins are r²SCAN's, and a hybrid too can misplace such a shell.", "Each charge's spin was chosen in PBEsol, at a k-point that splits degenerate levels, so a higher one may be the true one. Only its likeliest places were calculated, so a lower one may have been missed. Only the nearest neighbours are listed, so longer bonds may be left out.", "The remaining notes are on the crystal's structure and ground state.", "r²SCAN binds monovalent Cu in oxides too weakly against divalent Cu and the metal, by about 0.1 eV for each Cu atom in our test against measurement. So it makes Cu₂O unstable against CuO and Cu, though the real one is stable.", "r²SCAN puts Cu's and Ag's filled d levels too high, so such a compound's gap is typically 0.8 to 1.5 eV too narrow, and can close."], "caution": "Some of these results are doubtful; see the notes after them.", "values": {"host_band_gap_eV": 3.6, "stable_charges": [1, 0, -1], "transition_levels": [{"charges": "+1/0", "above_valence_band_eV": 2.8, "below_conduction_band_eV": 0.8}, {"charges": "0/-1", "above_valence_band_eV": 3.19, "below_conduction_band_eV": 0.41}]}, "structure": {"cell": {"a": 3.216, "c": 17.031}, "sites": [["Cu", "3a", 0, 0, 0], ["Sc", "3b", 0, 0, 0.5], ["O", "6c", 0, 0, 0.107]], "relaxed_in": "r²SCAN", "starting_structure": "a measured one from the Crystallography Open Database"}, "ground_state": {"method": "r²SCAN", "program": "our DFT code", "energy_above_hull_meV_per_atom": 12, "magnetic_order": "none"}, "notes_on_the_results": {"notes": ["VASP then ran HSE06 on three of the defect's structures and on the perfect cell, with the atoms held. Those are the states that were stable in r²SCAN or might become so, and the hybrid hasn't tested any other charge. The valence-band top is the perfect cell's highest level, moved by r²SCAN's step from its k-point to the true top, and the gap of 3.6 eV is HSE06's by our DFT code.", "As the Fermi level rises through the gap, the defect's charge goes from +1 to 0, then −1. (+1/0) lies 2.80 eV above the valence-band top and 0.80 eV below the conduction-band bottom. (0/−1) lies 3.19 eV above the valence-band top and 0.41 eV below the conduction-band bottom.", "Counting from the valence-band top, the study from r²SCAN's energies, in the same gap, has (+1/0) at 2.62 eV; (0/−1) at 2.93 eV.", "At a charge of +1, it has 3 O at 2.12 Å and 3 Cu at 2.34 Å. At a charge of 0, with one unpaired electron and 65% of the atoms' spin on four Cu and one Sc, it has 3 O at 2.19 to 2.29 Å and 3 Cu at 2.33 Å. At a charge of −1, it has 3 Cu at 2.31 Å, 3 O at 2.42 to 2.48 Å and 4 Sc at 2.72 to 3.16 Å.", "HSE06 often makes so wide a gap too narrow, by a few tenths of an eV or, in the widest, by over 2 eV, so levels may lie further from one edge or both than is given, and one just inside the true gap may be missed."]}, "run_times": {"this_property": ["Our DFT code, r²SCAN single point (4 atoms, 196 k-points): 3 s on 4 vCPUs (AMD EPYC).", "Our DFT code, HSE06 single point with band energies, 2 runs (4 atoms, 196 k-points): 7 s (bands at 1 k-point) and 23 s (bands at 3 k-points) on 16 vCPUs (AMD EPYC).", "Our DFT code, r²SCAN single point with band energies (4 atoms, 432 k-points, bands at 4 k-points): 3 s on 4 vCPUs (AMD EPYC).", "Our DFT code, r²SCAN DFPT Γ-point phonons, permittivity and Born charges with their ground state (4 atoms, 338 k-points, further k-points of its own for the field's response): 13 s on 4 vCPUs (AMD EPYC).", "pydefect, finite-size charge corrections, 12 runs: 2 to 3 s each on 4 vCPUs, summing to 28 s.", "Its runs, timed or not, include those on the perfect crystal, and the semilocal search for the defect's structures."]}}